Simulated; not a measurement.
{"formula": "TiSi2", "space_group": "Fddd", "property": "core-level shift in X-ray photoemission", "of": {"line": "Ti 2p", "reference": "titanium, in space group 194"}, "method": {"name": "r²SCAN without spin–orbit coupling, with a core electron lifted to the Fermi level on one atom in a supercell of 24 atoms, and the valence electrons relaxed (ΔSCF). Our own script subtracts the reference crystal's result", "program": "VASP 6.6.1", "known_error": "In our tests on 43 lines of metals it missed the measured shifts by 0.3 eV on average, and Pd's and Pt's in intermetallics were about 0.6 too high."}, "notes": ["A positive shift is a higher binding energy than the reference's. The initial-state part is from the level's depth in the ground state, and the screening part is positive where the hole is screened less well than in the reference. Satellites, vibrations and surfaces are left out.", "The level's depth is from the crystal's own cell, and the screening part from two runs of the supercell with the same settings, with the hole and without. There the hole's atom is a species of its own, and the others may have softer PAW files.", "The reference was calculated at its measured structure.", "The remaining notes are on the crystal's structure and ground state.", "A real form can lie above another if it is made at high pressure or temperature. DFT can also misrank two forms, as r²SCAN puts rutile above anatase, and hcp Co above bcc."], "values": {"binding_energy_from_the_fermi_level_eV": 453.44, "binding_energy_shift_eV": -0.36, "initial_state_part_eV": -0.6, "screening_part_eV": 0.23, "counted_from": "the Fermi level", "reference_counted_from": "the Fermi level"}, "structure": {"origin_choice": 2, "cell": {"a": 4.777, "b": 8.229, "c": 8.523}, "sites": [["Ti", "8a", 0.125, 0.125, 0.125], ["Si", "16f", 0.125, 0.4624, 0.125]], "relaxed_in": "r²SCAN", "starting_structure": "a measured one from the Crystallography Open Database"}, "ground_state": {"method": "r²SCAN", "program": "our DFT code", "energy_above_hull_meV_per_atom": 23, "magnetic_order": "none"}, "notes_on_the_results": {"notes": ["The remaining notes are on the crystal's structure and ground state.", "The crystal lies 23 meV per atom above another structure of this formula, one from the Materials Project in space group Cmcm."]}, "run_times": {"this_property": ["VASP, r²SCAN ground state with its core levels, 2 runs: 37 s (2 atoms, 6,776 k-points) and 51 s (6 atoms, 1,080 k-points) on 16 vCPUs (AMD EPYC).", "VASP, r²SCAN ΔSCF core-level binding energy from a ground state and a core-hole run, 2 runs (4×4×4 k-mesh): 3.0 min (24 atoms) and 8.3 min (36 atoms) on 16 vCPUs (AMD EPYC).", "Together these used 3.4 vCPU-hours.", "Its runs, timed or not, include those on its reference."]}}